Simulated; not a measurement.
{"property": "capture of carriers at a defect's level", "host": "wurtzite GaN", "formula": "GaN", "space_group": "P6_3mc", "defect": "P on a site of N next to a vacancy of Ga", "symbol": "P_N–v_Ga", "level": "(-2/-3)", "series": ["Capture at the levels of P_N–v_Ga in wurtzite GaN", "Capture at the (-2/-3) level of P_N in wurtzite GaN, alone and with a neighbouring defect", "Capture at the (-2/-3) level of v_Ga in wurtzite GaN, alone and with a neighbouring defect"], "method": "Every value is calculated by DFT, and not measured, in our plane-wave PAW DFT code. Each is under its method's name: the screened hybrid HSE06; DD-r²SCAN, which is r²SCAN with a share of 1/ε∞ = 0.184 of unscreened exact exchange; the middle-range hybrid HISS; or plain r²SCAN, whose gap is too narrow. The cell has 156 sites, on r²SCAN's lattice, with one mean-value k-point and smooth cutoffs centred on 480 eV (HSE06 and HISS) and 510 eV (DD-r²SCAN and r²SCAN). Each charge's start came from a search of many sites, shapes and spins in r²SCAN and HSE06, on an earlier build. HSE06 relaxed those starts. To find two states that a downhill path joins, one charge's structure is then given the other charge and relaxed. Each method relaxed both states at those spins, and followed each along the line through the minima, with closed shells kept unpolarised. Lower electronic states were searched for at both minima's structures, and not at the other points. The points take a looser SCF tolerance than the default, which moved a test's energy by under 0.2 meV. Where the carrier leaves its orbital on the defect, the difference of the two curves is extended as a straight line. Levels have Kumagai and Oba's correction (Phys. Rev. B 89, 195205), and count from that method's own band edges. The ions beyond the cell are added, as a second vibration that a point charge displaces, to the relaxation energies, Huang–Rhys factors, light, barriers and cross-sections. Cross-sections follow Alkauskas, Yan and Van de Walle (Phys. Rev. B 90, 075202), on each method's anharmonic curves. All take HSE06's electron–phonon coupling with the bands within 26 meV of the edge, uncorrected for the cell's charge, and a point charge's Sommerfeld factor at HSE06's harmonic mean mass. That analysis is by our own code. There is no spin–orbit coupling, dispersion term, vibrational entropy or narrowing of the gap by vibrations.", "lab_check": {"result": "This kind missed most of the marks that were set before it was compared with measurements. Only its levels passed. The figures are HSE06's, mostly for Si, Ge and GaN, and no gate oxide or silicon nitride was checked.", "levels": "Passed in HSE06 and DD-r²SCAN, and missed in the other two. 55 of 57 were found, and missed by 0.13 eV on average (10% of the gap), and by up to 0.67. DD-r²SCAN's missed by 0.13, HISS's by 0.18 and r²SCAN's by 0.28. Differences within a host missed by 0.14 eV, which is 90% of their mean size, though those over 0.2 eV had the right sign in 93% of pairs. The only three in oxides (Ga₂O₃ and ZnO) were all about 0.4 eV too shallow (34 to 71% of their depth). HSE06's gaps of GaN and AlN are 8% too narrow, and the other hybrids' 5 to 16% too wide. Oxides' gaps may be further off.", "relaxation_energies": "Missed. 20 were too large by 0.17 eV on average (53% of the measured mean), as an offset and not a factor, and the other hybrids' were larger still. In GaN about 0.07 eV of that comes from how the measured ones are defined. Changes within a host were good to 28%, and those over 0.1 eV had the right sign in 96% of pairs. Ten phonon energies were 37% too low, largely as they leave out the ions beyond the cell.", "light": "Missed. All 16 energies were too low, by 0.45 eV on average (17%; DD-r²SCAN's missed by 12% and HISS's by 11%) and by up to 1.3 in ZnO, though changes over 0.2 eV within a host all had the right sign. Ten widths in GaN were within 11% on average, but their order was unreliable.", "cross_sections": "Missed badly. 30 of 44 got a value. The 16 that release under three times their relaxation energy were off by a median factor of 10, and by up to 10⁵. The other 14 were off by a median factor of about 6,000, and by up to 10¹⁰ or more, nearly all too low, as were all 7 at attractive centres.", "barriers": "Missed. The cross-sections' own had a value for only 11, which missed by 0.02 eV on average, or as much as their size. Of the 16 classical barriers on the curves, 8 were under 0.1 eV, and the rest were 0.12 to 2.3 eV. So a high barrier or a small cross-section here doesn't show that the real capture is slow."}, "known_error": "A random sample, of 69 levels of 25 defects, was repeated in HSE06 in a cell about twice as large, at one k-point. In gaps over 2 eV the levels moved by 0.3% of the gap on average, the relaxation energies by 1.5% of their mean and the barriers by 5% of theirs. In narrower gaps those were 1.3%, 7% and 27%, the last mostly in a few cases. Cross-sections typically moved under twofold, but at worst by over 10⁵ (in Ge). By the later, fuller set of those repeats, about one in nine distances between the minima, and one in seven Huang–Rhys factors, moved by 10% or more. Searching 26 crossings in all coordinates changed their barriers by about 20% of their mean, and lowered 5 by over 0.1 eV. In a small cell, VASP's HSE06 repeated 172 sums of the two relaxation energies to 0.3% of their mean in the wider gaps, and to 0.5% in the narrower. In one more it ended in another electronic state, and was 55% higher. A barrier that rests on an extended curve is rough. Searching 61 defects again, with three times the random moves, found a lower state at 7 of their 183 stable charges (4%).", "definitions": "Q is the mass-weighted distance along the straight line from the higher charge's minimum (x = 0) to the lower's (x = 1). A charge's relaxation energy is its energy at the other's structure above its own minimum. Its phonon energy is from the cell's curvature along Q about that minimum, and its Huang–Rhys factor counts the phonons in its relaxation. A barrier on the curves is the least classical energy at which the two states meet, with the carrier at its band's edge. Tunnelling or a crossing off the line can make a real activation energy far lower, and a repulsive centre's field adds to it. Marcus's is (released − λ)²/4λ, for the mean relaxation energy λ, where the two are within twofold. A capture is inverted if it releases more than the final charge's relaxation energy. Light's energies are vertical ones, between the level and that band's edge. They're given where they lie in the gap and both charges keep the carrier on the defect, and don't show that it glows. A width is at half height, for a Gaussian. It takes one vibration along the line for all those in the cell, and so is narrower than they would give wherever soft and stiff ones both take part. A cross-section is for direct capture by many phonons alone, into one final structure, and is the coefficient over √(3kT/m), with the density-of-states mass. It leaves out capture through excited or hydrogen-like states, other vibrations, Auger capture and light, so a real one can be far larger. The carrier is taken to be in its band, though many oxides trap holes by themselves. A host's atom between the sites, with an empty site beside it, has sometimes just swung aside by about 1 Å, with its bonds whole. A small v is a vacancy.", "notes_with_values_in_HSE06_unless_they_name_another_method": ["Some of these results are doubtful; see the notes after them."], "band_gap_eV": {"HSE06": 3.21, "DD-r²SCAN": 3.69, "HISS": 4.06, "r²SCAN": 2.36}, "level_above_valence_band_eV": {"HSE06": 2.87, "DD-r²SCAN": 3.09, "HISS": 3.18, "r²SCAN": 2.44}, "distance_between_the_minima_u½Å": {"HSE06": 1.73, "DD-r²SCAN": 1.75, "HISS": 1.85, "r²SCAN": 1.58}, "longest_move_of_an_atom_Å": {"HSE06": 0.17, "DD-r²SCAN": 0.17, "HISS": 0.16, "r²SCAN": 0.15}, "part_of_each_relaxation_energy_from_ions_beyond_the_cell_eV": 0.14, "states": [{"charge": -2, "net_spin_μB": 1, "structure_in_HSE06": "One P lies 0.60 Å from a 4-fold site of N, with 3 Ga at 2.28 to 2.29 Å and 3 N at 2.84 to 2.85 Å. A 4-fold site of Ga is empty, 1.34 Å from the P.", "relaxation_energy_eV": {"HSE06": 0.47, "DD-r²SCAN": 0.48, "HISS": 0.55, "r²SCAN": 0.41}, "phonon_energy_meV": {"HSE06": 31, "DD-r²SCAN": 31, "HISS": 32, "r²SCAN": 30}, "Huang_Rhys_factor": {"HSE06": 12.0, "DD-r²SCAN": 12.0, "HISS": 14.0, "r²SCAN": 10.0}}, {"charge": -3, "net_spin_μB": 0, "structure_in_HSE06": "One P lies 0.58 Å from a 4-fold site of N, with 3 Ga at 2.24 to 2.25 Å. A 4-fold site of Ga is empty, 1.37 Å from the P.", "relaxation_energy_eV": {"HSE06": 0.49, "DD-r²SCAN": 0.51, "HISS": 0.57, "r²SCAN": 0.42}, "phonon_energy_meV": {"HSE06": 31, "DD-r²SCAN": 31, "HISS": 32, "r²SCAN": 31}, "Huang_Rhys_factor": {"HSE06": 13.0, "DD-r²SCAN": 13.0, "HISS": 15.0, "r²SCAN": 11.0}}], "electron_capture": {"reaction": "P_N–v_Ga(-2) + e⁻ → P_N–v_Ga(-3)", "centre": "repulsive", "energy_released_eV": {"HSE06": 0.34, "DD-r²SCAN": 0.6, "HISS": 0.88, "r²SCAN": -0.07}, "barrier_on_the_curves_eV": {"HSE06": 0.01, "DD-r²SCAN": 0.0, "HISS": 0.04}, "Marcus's_barrier_eV": {"HSE06": 0.01, "DD-r²SCAN": 0.01, "HISS": 0.05, "r²SCAN": 0.14}, "emitted_light_eV": {"DD-r²SCAN": 0.09, "HISS": 0.31}, "absorbed_light_that_frees_the_carrier_eV": {"HSE06": 0.81, "DD-r²SCAN": 1.08, "HISS": 1.43, "r²SCAN": 0.34}, "direct_multiphonon_cross_section_at_300_K_cm²": {"HSE06": 8.1e-20, "DD-r²SCAN": 1.4e-19, "HISS": 6e-20, "r²SCAN": 1.6e-22}, "its_range_among_the_hybrids_in_decades": 0.4, "in_HSE06": {"coupling_eV_per_u½Å": 0.0043, "coupling_taken_at": "P_N–v_Ga(-3)", "Sommerfeld_factor_at_300_K": 0.0017, "coefficient_at_300_K_cm³_per_s": 2.1e-12, "cross_section_cm²": {"150 K": 1.3e-20, "450 K": 1.7e-19}, "its_activation_energy_near_300_K_eV": 0.05}}, "hole_capture": {"reaction": "P_N–v_Ga(-3) + h⁺ → P_N–v_Ga(-2)", "centre": "attractive", "energy_released_eV": {"HSE06": 2.87, "DD-r²SCAN": 3.09, "HISS": 3.18, "r²SCAN": 2.44}, "barrier_rests_on_an_extended_curve_in": "HSE06, DD-r²SCAN, HISS and r²SCAN", "barrier_on_the_curves_eV": {"HSE06": "over 2.5", "DD-r²SCAN": "over 2.5", "HISS": "over 2.5", "r²SCAN": "over 2.5"}, "Marcus's_barrier_eV": {"HSE06": "over 2.5", "DD-r²SCAN": "over 2.5", "HISS": "over 2.5", "r²SCAN": 2.46}, "emitted_light_eV": {"HSE06": 2.4, "DD-r²SCAN": 2.61, "HISS": 2.63, "r²SCAN": 2.03}, "its_width_at_0_K_eV": {"HSE06": 0.35, "DD-r²SCAN": 0.35, "HISS": 0.37, "r²SCAN": 0.34}, "absorbed_light_that_frees_the_carrier_eV": {"DD-r²SCAN": 3.6, "HISS": 3.75}, "doubts_on_the_cross_section": "In HSE06 the capture releases over three times its relaxation energy, where one vibration gives far too little, and other routes usually take over. The coupling along the line is very weak, as it is where symmetry forbids it, so other vibrations, or a band just past the edge, may carry the capture. An attractive centre often captures much faster through its hydrogen-like states.", "direct_multiphonon_cross_section_at_300_K_cm²": {"HSE06": "under 1e-24", "DD-r²SCAN": "under 1e-24", "HISS": "under 1e-24", "r²SCAN": "under 1e-24"}, "in_HSE06": {"coupling_eV_per_u½Å": 0.0032, "coupling_taken_at": "P_N–v_Ga(-2)", "Sommerfeld_factor_at_300_K": 35.0}}, "agreement_between_methods": {"the_level_lies": {"in the gap's upper half": "HSE06, DD-r²SCAN and HISS", "outside the gap": "r²SCAN"}, "the_lower_barrier_on_the_curves_is": {"the electron's": "HSE06, DD-r²SCAN, HISS and r²SCAN"}, "the_electron's_capture_is": {"not inverted": "HSE06 and r²SCAN", "inverted": "DD-r²SCAN and HISS"}, "the_hole's_capture_is": {"inverted": "HSE06, DD-r²SCAN, HISS and r²SCAN"}, "range_of_λ_among_the_hybrids_as_percent_of_its_mean": 15}, "atoms_in_HSE06": {"orbital_that_takes_the_carrier": "By Löwdin's projections at x = 0.5 and one k-point, which can make like atoms differ, it has 39% on P1 (mostly p), 11% on N1 (mostly p), 11% on N3 (mostly p) and 10% on N2 (mostly p), and 3% on the half of the atoms that is furthest from the defect.", "bonds_and_near_distances_that_change_most_Å_from_-2_to_-3": ["N3–N1 3.470 → 3.671", "N3–N2 3.474 → 3.673", "N3–P1 2.841 → 3.013", "Ga2–P1 2.280 → 2.236", "Ga1–P1 2.279 → 2.237", "Ga3–P1 2.288 → 2.248", "Ga5–N5 1.987 → 2.023", "Ga3–N4 1.934 → 1.968", "Ga4–N1 1.869 → 1.837"], "shortest_distances_between_a_vacancy's_neighbours_Å": ["N–P 2.84 → 2.98 (3.18 in the perfect crystal)", "N–P 2.85 → 2.97 (3.18 in the perfect crystal)", "N–P 2.84 → 3.01 (3.18 in the perfect crystal)", "N–N 3.47 → 3.62 (3.18 in the perfect crystal)", "N–N 3.47 → 3.67 (3.18 in the perfect crystal)", "N–N 3.47 → 3.67 (3.18 in the perfect crystal)"], "columns": "atom | place at x = 0, in Å from the defect's middle | move to x = 1, in Å | moments at x = 0 and 1, in μB | Bader charges likewise", "nearest_atoms": ["P1 | 0.00 0.63 -0.22 | 0.00 0.02 0.00 | 0.40 0.00 | -0.69 -0.89", "N1 | -1.73 -1.60 -0.49 | -0.08 -0.08 -0.02 | 0.11 0.00 | -1.61 -1.67", "N2 | 1.73 -1.61 -0.49 | 0.08 -0.08 -0.02 | 0.10 0.00 | -1.62 -1.67", "N3 | -0.01 -0.59 2.34 | 0.00 -0.04 0.16 | 0.11 0.00 | -1.61 -1.68", "Ga1 | -1.68 2.09 0.29 | 0.05 0.03 -0.04 | 0.04 0.00 | 1.46 1.41", "Ga2 | 1.68 2.08 0.30 | -0.05 0.03 -0.04 | 0.04 0.00 | 1.46 1.41", "Ga3 | 0.00 1.10 -2.46 | 0.00 0.05 0.05 | 0.04 0.00 | 1.47 1.41", "Ga4 | -1.58 -3.33 0.20 | -0.01 -0.03 0.00 | 0.01 0.00 | 1.69 1.69", "N4 | 0.00 -0.71 -3.12 | 0.00 0.03 0.02 | 0.00 0.00 | -1.69 -1.69", "Ga5 | -0.01 -0.63 5.36 | 0.00 -0.01 -0.06 | 0.00 0.00 | 1.69 1.69", "N5 | -0.01 -0.64 7.35 | 0.00 0.00 -0.02 | 0.00 0.00 | -1.69 -1.70"]}, "curves_in_HSE06": {"columns": "x | Q in u½Å | the cell's energy in eV above its own minimum, of P_N–v_Ga(-2) | of P_N–v_Ga(-3). Brackets mark a point that the curve leaves out, as one charge's electrons are changing their state there or before it, and a dash one that wasn't obtained.", "points": ["-2.60 | -4.51 | 2.590 | (4.224)", "-1.93 | -3.34 | 1.405 | (2.920)", "-1.28 | -2.23 | 0.610 | 1.823", "-0.64 | -1.11 | 0.148 | 0.946", "0.00 | 0.00 | 0.000 | 0.350", "0.25 | 0.43 | 0.022 | 0.196", "0.50 | 0.87 | 0.085 | 0.087", "0.75 | 1.30 | 0.189 | 0.022", "1.00 | 1.73 | 0.331 | 0.000", "1.64 | 2.84 | 0.853 | 0.137", "2.34 | 4.06 | 1.666 | 0.594", "3.06 | 5.31 | (2.724) | 1.399", "3.82 | 6.62 | – | 2.611"]}, "host_crystal": {"primitive_cell_Å": ["3.1839 0.0000 0.0000", "-1.5920 2.7574 0.0000", "0.0000 0.0000 5.1846"], "supercell_matrix": [[3, -1, 1], [-2, -3, 2], [1, -2, -2]], "nearest_image_Å": 12.6, "means_over_directions_in_r²SCAN": {"optical_permittivity": 5.43, "static_permittivity": 9.95, "mean_longitudinal_optical_phonon_meV": 91}, "masses_of_one_band_and_valley_in_HSE06": {"electron": {"density_of_states": 0.2, "harmonic_mean": 0.2}, "hole": {"density_of_states": 1.4, "harmonic_mean": 0.51}}}, "notes_on_the_results": {"notes_with_values_in_HSE06_unless_they_name_another_method": ["The search for starts, in HSE06 or r²SCAN, met a state a little under its own lowest P_N–v_Ga(-2), at this charge or another, in which the host had rearranged further or another defect had formed. That state wasn't taken as a start.", "In r²SCAN the level lies outside the gap, so one of the two charges would give up its carrier to a band."]}, "run_times": ["HSE06 relaxation and search for lower electronic states in our DFT code, 3 runs (155 atoms): 20 to 24 s each on one H100.", "HSE06 in our DFT code: both charges' relaxations, the points of both curves, and the searches for lower electronic states (155 atoms): 163 s on one H100.", "HSE06 relaxation of the perfect supercell, and band edges in the primitive cell, in our DFT code (156 atoms): 19 s on one H200.", "HSE06 electron–phonon couplings with the band edges in our DFT code (155 atoms): 123 s on one H100.", "DD-r²SCAN in our DFT code: both charges' relaxations, the points of both curves, and the searches for lower electronic states (155 atoms): 264 s on one H100.", "DD-r²SCAN relaxation of the perfect supercell, and band edges in the primitive cell, in our DFT code (156 atoms): 17 s on one H200.", "HISS in our DFT code: both charges' relaxations, the points of both curves, and the searches for lower electronic states (155 atoms): 198 s on one H100.", "HISS relaxation of the perfect supercell, and band edges in the primitive cell, in our DFT code (156 atoms): 28 s on one H200.", "r²SCAN in our DFT code: both charges' relaxations, the points of both curves, and the searches for lower electronic states (155 atoms): 912 s on 32 vCPUs (AMD EPYC 9755).", "r²SCAN relaxation of the perfect supercell, and band edges in the primitive cell, in our DFT code (156 atoms): 12 s on one H200."]}